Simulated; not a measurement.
{"formula": "Ti2Ga2Al", "space_group": "P4/m", "property": "electric field gradients and quadrupole couplings", "method": {"name": "r²SCAN", "program": "dft", "known_error": "In our tests on 74 crystals, 83 quadrupole couplings of various elements lay typically 10% from the measured ones, and within 25% four times in five, though small ones can be far off."}, "notes": ["The gradients are for atoms at rest. Vzz is the tensor's principal value of largest size. A coupling is the size of eQVzz/h, for the isotope's tabulated quadrupole moment Q (Stone, IAEA, INDC(NDS)-0833, 2021). A site's number counts its element's sites in the structure's order."], "caution": "Some of these results are doubtful; see the notes after them.", "structure": {"cell": {"a": 6.25, "c": 3.978}, "sites": [["Ti", "4j", 0.1963, 0.3773, 0], ["Ga", "4k", 0.1052, 0.6857, 0.5], ["Al", "1a", 0, 0, 0], ["Al", "1d", 0.5, 0.5, 0.5]], "relaxed_in": "r²SCAN", "starting_structure": "a calculated one from the Open Quantum Materials Database"}, "values": {"sites": {"Ti": {"Vzz_1e21_V_per_m2": 2.57, "asymmetry": 0.71, "isotope": "49Ti", "quadrupole_coupling_size_MHz": 15.3, "highest_NQR_line_MHz": 3.11}, "Ga": {"Vzz_1e21_V_per_m2": -7.2, "asymmetry": 0.77, "isotope": "69Ga", "quadrupole_coupling_size_MHz": 29.8, "highest_NQR_line_MHz": 16.3}, "Al1": {"Vzz_1e21_V_per_m2": 3.14, "asymmetry": 0.0, "Vzz_axis": "along c", "isotope": "27Al", "quadrupole_coupling_size_MHz": 11.1, "highest_NQR_line_MHz": 3.34}, "Al2": {"Vzz_1e21_V_per_m2": -2.47, "asymmetry": 0.0, "Vzz_axis": "along c", "isotope": "27Al", "quadrupole_coupling_size_MHz": 8.77, "highest_NQR_line_MHz": 2.63}}}, "ground_state": {"method": "r²SCAN", "program": "dft", "energy_above_hull_meV_per_atom": 8, "magnetic_order": "none"}, "notes_on_the_results": {"notes": ["By Löwdin's projections, Al1's p orbital along the axis of Vzz holds 0.56 electrons, and the two across it 0.75 each on average; Al2's p orbital along the axis of Vzz holds 0.96 electrons, and the two across it 0.72 each on average. These counts move charge from anions to cations, so they compare only between sites with like neighbours, and to about 0.03 electron. In our tests such counts followed large changes of a gradient, but not always those of about 10%.", "At Ti and Ga, a coarser mesh of k-points may change the gradient by up to a quarter, or by 0.04 × 10²¹ V/m² where it is small."]}, "run_times": {"this_property": ["r²SCAN single point with electric field gradients, 2 runs (10 atoms): 9 s (1,100 k-points) and 19 s (2,548 k-points) on 16 vCPUs (AMD EPYC).", "r²SCAN single point (10 atoms, 576 k-points): 27 s on 4 vCPUs (AMD EPYC).", "Together these used 9.3 vCPU-minutes."]}}